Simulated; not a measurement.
{"title": "Na dissolved in CsCl-type RuSi", "series": ["Guests in CsCl-type RuSi, between the sites", "Guests in CsCl-type RuSi, on the Ru site", "Guests in CsCl-type RuSi, on the Si site", "Na in silicides, between the sites", "Na in silicides, on a metal's site", "Na in silicides, on a non-metal's site"], "method": "Plane-wave PAW DFT in our DFT code, in a neutral periodic cell of the ideal crystal, of fixed size, at 0 K, with no zero-point energy or spin–orbit coupling. The learned potential PET-OMat-S 1.0 proposed starting structures, and gives none of the values. r²SCAN relaxed them with quicker settings: a 2×2×2 k-mesh, a smearing of 0.2 eV, coarser grids, larger cores for a host's late metals, and plane waves that fade out around 390 eV. r²SCAN's energies are single points at those structures, on a 6×6×6 mesh (interpolated from a coarser one) with that cutoff at 450 eV and a search for lower electronic and magnetic states, and are extrapolated from a smearing of 0.1 eV to none. PBEsol, RPBE and optB86b-vdW gave single points on the coarse mesh, with spin only where r²SCAN has moments and with those structures stretched to each one's own lattice, and take r²SCAN's correction for the mesh.", "definitions": "A solution energy is that of putting one guest atom in the crystal, and is positive where that costs energy. The guest comes from body-centred cubic Na. A removed host atom goes to a reservoir at either of two limits. Each is where the host meets that pure element (hexagonal close-packed Ru; diamond-cubic Si) or, if that comes first, where the other element's vacancies cost nothing. Each method has its own limits, which are named as in r²SCAN. These are outer bounds, which ignore antisites, the host's other compounds and any that the guest would form. A relaxation volume is by how much the defect would swell a free crystal, from the cell's pressure. The strain energy is roughly what that swelling would take off the solution energy, and hasn't been taken off. A route's highest saddle includes the making of any vacancy, and so is its activation energy in equilibrium, along its easiest direction. Routes and sites that aren't listed aren't compared, and may be lower.", "known_errors": "These solution energies haven't been checked against measurements. Interstitials' barriers in compounds haven't been checked against measurements. In compounds, activation energies were on average 51% off the measured ones, and 9 of 10 were too high. That misses our mark for the values. In tests, a final mesh 1.6 times as dense moved 9 solution energies by 0.03 eV on average (0.9% of their size, and 0.06 eV at most). Cells of twice the size moved 15 solution energies by 0.05 eV on average (1.4% of their size, and 0.19 eV at most). VASP in our DFT code's place moved 9 solution energies by 0.01 eV on average (0.3% of their size, and 0.03 eV at most).", "doubts": ["Some of these results are doubtful; see the notes after them."], "host": {"name": "CsCl-type RuSi", "structure": "CsCl type", "space_group": "Pm-3m (221)", "r²SCAN lattice constants, Å": [2.914, 2.914, 2.914], "r²SCAN bulk modulus, GPa": 279, "supercell": "108 sites, at least 12.36 Å from their images", "formation energy, eV per atom": {"r²SCAN": -0.65, "PBEsol": -0.71, "RPBE": -0.6, "optB86b-vdW": -0.59}, "r²SCAN mean Bader charges, e": {"Ru": -0.78, "Si": 0.78}, "r²SCAN chemical potentials, in eV from the pure elements'": {"Si-rich": {"Ru": -1.3, "Si": 0.0}}}, "sites": {"on the Ru site": {"solution energy, eV": {"against pure Ru": {"r²SCAN": 4.23, "PBEsol": 4.14, "RPBE": 4.07, "optB86b-vdW": 3.84}, "Ru-rich (where Si vacancies cost nothing)": {"r²SCAN": 3.2, "PBEsol": 3.64, "RPBE": 3.34, "optB86b-vdW": 3.26}, "Si-rich": {"r²SCAN": 2.93, "PBEsol": 2.72, "RPBE": 2.87, "optB86b-vdW": 2.66}}, "agreement": "r²SCAN, PBEsol, RPBE and optB86b-vdW put its value against pure Ru from 3.84 to 4.23 eV, a spread of 9% of r²SCAN's value.", "in r²SCAN": {"guest's nearest atoms' distances, Å": {"Si": [2.59, 2.59, 2.59, 2.59, 2.59, 2.59, 2.59, 2.59], "Ru": [2.92, 2.92, 2.92, 2.93, 2.93, 2.93]}, "guest's Bader charge, e": 0.74, "guest's Bader volume, Å³": 5.9, "guest's moment, μB": 0.0, "relaxation volume, Å³": 5.2, "those distances in the perfect crystal, Å": {"Si": [2.52, 2.52, 2.52, 2.52, 2.52, 2.52, 2.52, 2.52], "Ru": [2.91, 2.91, 2.91, 2.91, 2.91, 2.91]}, "guest's distance from the site, Å": 0.0, "largest move of a host atom, Å": 0.06, "strain energy of the fixed cell, eV": 0.02, "atoms around the guest (x y z from it, Å)": "Si -1.49 -1.49 1.49; Si 1.49 1.50 1.49; Si -1.49 1.49 1.49; Si 1.49 -1.49 1.49; Si 1.49 -1.49 -1.49; Si -1.49 -1.49 -1.49; Si 1.49 1.49 -1.49; Si -1.49 1.49 -1.49; Ru 0.00 -2.92 0.00; Ru 2.92 0.00 0.00; Ru -2.92 0.00 0.00; Ru 0.00 2.93 0.00; Ru 0.00 0.00 2.93; Ru 0.00 0.00 -2.93"}}, "on the Si site": {"solution energy, eV": {"against pure Si": {"r²SCAN": 1.13, "PBEsol": 1.79, "RPBE": 1.6, "optB86b-vdW": 1.35}, "Ru-rich (where Si vacancies cost nothing)": {"PBEsol": 0.87, "RPBE": 1.13, "optB86b-vdW": 0.75}, "Si-rich": {"r²SCAN": 1.13, "PBEsol": 1.79, "RPBE": 1.6, "optB86b-vdW": 1.35}}, "in r²SCAN": {"guest's nearest atoms' distances, Å": {"Ru": [2.63, 2.63, 2.63, 2.63, 2.63, 2.63, 2.63, 2.63], "Si": [2.87, 2.87, 2.87, 2.87, 2.87, 2.87]}, "guest's Bader charge, e": 0.75, "guest's Bader volume, Å³": 5.8, "guest's moment, μB": 0.0, "relaxation volume, Å³": 1.6, "those distances in the perfect crystal, Å": {"Ru": [2.52, 2.52, 2.52, 2.52, 2.52, 2.52, 2.52, 2.52], "Si": [2.91, 2.91, 2.91, 2.91, 2.91, 2.91]}, "guest's distance from the site, Å": 0.0, "largest move of a host atom, Å": 0.1, "strain energy of the fixed cell, eV": 0.0, "atoms around the guest (x y z from it, Å)": "Ru 1.52 1.52 1.52; Ru 1.52 -1.52 1.52; Ru 1.52 1.52 -1.52; Ru 1.52 -1.52 -1.52; Ru -1.52 1.52 1.52; Ru -1.52 -1.52 1.52; Ru -1.52 -1.52 -1.52; Ru -1.52 1.52 -1.52; Si 0.00 0.00 -2.87; Si 0.00 0.00 2.87; Si 2.87 0.00 0.00; Si 0.00 2.87 0.00; Si -2.87 0.00 0.00; Si 0.00 -2.87 0.00"}}, "added, as an interstitial": {"solution energy, eV": {"r²SCAN": 7.45, "PBEsol": 7.83, "RPBE": 7.19, "optB86b-vdW": 7.1}, "agreement": "r²SCAN, PBEsol, RPBE and optB86b-vdW put it from 7.10 to 7.83 eV, a spread of 10% of r²SCAN's value.", "in r²SCAN": {"form": "The guest is on a site of Si, 0.09 Å from its centre. An atom of Si (2.7 Å from the guest) lies off the sites, 2.13 Å from an atom of Si.", "guest's nearest atoms' distances, Å": {"Ru": [2.64, 2.65, 2.67, 2.67, 2.68, 2.68, 2.75, 2.75], "Si": [2.72, 2.74, 2.91, 2.92, 2.95, 2.95, 2.97]}, "guest's moment, μB": 0.0, "relaxation volume, Å³": 26.9, "atoms around the guest (x y z from it, Å)": "Ru 1.57 -1.58 -1.42; Ru 1.57 1.58 -1.43; Ru 1.53 -1.51 1.58; Ru 1.53 1.51 1.58; Ru -1.49 -1.53 1.61; Ru -1.49 1.53 1.61; Si -1.43 0.00 -2.31; Si -2.74 0.00 -0.03; Ru -1.49 -1.92 -1.28; Ru -1.49 1.92 -1.28; Si 2.91 0.00 0.09; Si 0.00 0.00 2.92; Si 0.08 -2.94 0.14; Si 0.08 2.94 0.14; Si 0.61 0.00 -2.91", "strain energy of the fixed cell, eV": 0.47}}}, "compared": {"Ru-rich (where Si vacancies cost nothing)": {"lowest of these sites": {"r²SCAN": "Si site", "PBEsol": "Si site", "RPBE": "Si site", "optB86b-vdW": "Si site"}, "each route's highest saddle over the guest on its lowest site, eV": {"as an interstitial": {"r²SCAN": 9.83, "PBEsol": 9.8, "RPBE": 9.02, "optB86b-vdW": 9.28}, "by Ru vacancies": {"r²SCAN": 6.85, "PBEsol": 7.77, "RPBE": 6.45, "optB86b-vdW": 7.11}, "by Si vacancies": {"r²SCAN": 2.76, "PBEsol": 2.64, "RPBE": 2.36, "optB86b-vdW": 2.5}}, "lowest of these routes": {"r²SCAN": "by Si vacancies", "PBEsol": "by Si vacancies", "RPBE": "by Si vacancies", "optB86b-vdW": "by Si vacancies"}}, "Si-rich": {"lowest of these sites": {"r²SCAN": "Si site", "PBEsol": "Si site", "RPBE": "Si site", "optB86b-vdW": "Si site"}, "each route's highest saddle over the guest on its lowest site, eV": {"as an interstitial": {"r²SCAN": 9.56, "PBEsol": 8.88, "RPBE": 8.55, "optB86b-vdW": 8.68}, "by Ru vacancies": {"r²SCAN": 6.04, "PBEsol": 5.01, "RPBE": 5.04, "optB86b-vdW": 5.31}, "by Si vacancies": {"r²SCAN": 3.03, "PBEsol": 3.56, "RPBE": 2.83, "optB86b-vdW": 3.1}}, "lowest of these routes": {"r²SCAN": "by Si vacancies", "PBEsol": "by Si vacancies", "RPBE": "by Si vacancies", "optB86b-vdW": "by Si vacancies"}}}, "notes_on_the_results": {"doubts": ["In r²SCAN the guest and a vacancy on the Si sites still repel by 0.56 eV when 5.05 Å apart. If that comes from the cell's size, that site's solution, binding and activation energies are off by up to as much.", "The route by Ru vacancies has doubts, which its own record lists.", "The route by Si vacancies has doubts, which its own record lists."]}, "run_times": ["r²SCAN relaxation of the perfect supercell, in our DFT code (108 atoms): 90 s on 16 vCPUs (Intel Xeon).", "r²SCAN single points at the full cutoff, on the fine mesh with a search for lower electronic states, and on the coarse mesh, in our DFT code, 6 runs (108 to 109 atoms): 39 to 43 s each on one H100.", "single points in PBEsol, RPBE, optB86b-vdW, in our DFT code, 4 runs (108 to 109 atoms): 9 to 17 s each on one H100.", "relaxations of a reference crystal or molecule in each functional, in our DFT code, 8 runs (2 to 8 atoms): 6 to 15 s each on 8 vCPUs (AMD EPYC).", "a search for single sites' forms with the learned potential PET-OMat-S 1.0, which only proposes structures, 2 runs (108 atoms): 47 to 49 s each on 4 vCPUs (AMD EPYC).", "r²SCAN relaxations of one site, in our DFT code, 2 runs (108 atoms): 31 to 34 s each on 8 vCPUs (AMD EPYC).", "a search for forms and paths with the learned potential PET-OMat-S 1.0, which only proposes structures (109 atoms): 2,533 s on 8 vCPUs (Intel Xeon).", "a stretch of the search for the lowest path, which is many r²SCAN relaxations and elastic bands, in our DFT code (109 atoms): 431 s on one H100."]}